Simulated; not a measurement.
{"formula": "AgI", "space_group": "F-43m", "property": "the electronic and static permittivities, Born charges and optical vibrations at Γ", "method": {"name": "the dielectric response, starting from the crystal as relaxed in PBEsol", "program": "our DFT code", "run_in": "PBEsol", "as_run": ["Our DFT code calculated the response to a field and the vibrations at Γ by perturbation theory in PBEsol, for the relaxed crystal. The k-mesh may be coarse for the vibrations. It wasn't refined further, since a small error in their forces would change the static permittivity by under 4%."], "by_quantity": ["birefringence: PBEsol, of the electrons alone, at long wavelengths; in size", "refractive index: PBEsol, of the electrons alone, at long wavelengths"], "in_general": "Perturbation theory gives the electronic permittivity and, except in most magnets, the Born charges. Where it can't take the ground state's functional, another stands in. Harmonic vibrations give the ions' part. Against measurements, r²SCAN's electronic permittivity was typically 5% off (HSE06's 2%), at worst 31% high or 66% low, and the top frequency 3%. Across 120 crystals, r²SCAN's static permittivity was typically 4% off below 20, and 21% above. Our DFT code gives the electrons' response and force constants. A repeat uses VASP. Our own scripts take slopes where runs give only forces or Berry phases, impose symmetry and sum rules, find the modes, and apply Gonze and Lee's formulas.", "caveats": ["In our tests r²SCAN's ε∞ was 7% above measurement in GaAs, but 29% in Cu₂O, whose band edge has d states."]}, "caution": "Some of these results are doubtful; see the notes after them.", "values": {"electronic_permittivity": 5.57, "static_permittivity": 7.2, "refractive_index": 2.361, "birefringence": 0, "lowest_optical_vibration_at_Γ_in_cm⁻¹": 106, "highest_vibration_at_Γ_without_the_longitudinal_shift_in_cm⁻¹": 106, "highest_vibration_at_Γ_with_the_longitudinal_shift_in_cm⁻¹": 121}, "structure": {"cell": {"a": 6.453}, "sites": [["Ag", "4a", 0, 0, 0], ["I", "4c", 0.25, 0.25, 0.25]], "relaxed_in": "PBEsol", "starting_structure": "a measured one from the Crystallography Open Database"}, "notes_on_the_results": {"notes": ["Our DFT code calculated the response to a field and the vibrations at Γ by perturbation theory in PBEsol, for the relaxed crystal. The k-mesh may be coarse for the vibrations. It wasn't refined further, since a small error in their forces would change the static permittivity by under 4%.", "Electronic permittivity ε∞, with the ions held: 5.57. Well below the gap and above the vibrations, the mean gives a refractive index of 2.361. In PBEsol, whose gaps are usually too narrow, the least direct gap is only 1.20 eV, so the index and the figures that follow from it may be too large. In our tests r²SCAN's ε∞ was 7% above measurement in GaAs, but 29% in Cu₂O, whose band edge has d states.", "Born charges in e, as means over directions: Ag +1.21, I −1.21.", "Static permittivity, with the ions free and the cell held: 7.20. The ions' part comes from the vibration at 106 cm⁻¹, whose kinetic energy is 54% Ag and 46% I.", "Optical vibrations at Γ, without the longitudinal shift, in cm⁻¹: 106* (×3). Those marked * are infrared-active. With the field that a long polar wave brings, the highest frequency in any direction is 121 cm⁻¹."], "on_the_method": {"caveats": ["In PBEsol, whose gaps are usually too narrow, the least direct gap is only 1.20 eV, so the index and the figures that follow from it may be too large."]}}, "run_times": {"this_calculation": ["Our DFT code, PBEsol DFPT Γ-point phonons, permittivity and Born charges with their ground state (2 atoms, 7×7×7 k-mesh, 8×8×8 k-mesh for the field's response in a reduced basis): 17 s on 4 vCPUs (AMD EPYC)."]}}